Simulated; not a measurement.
{"formula": "KScO2", "space_group": "R-3m", "property": "point defect", "of": {"defect": "Mg on Sc's site"}, "method": {"name": "r²SCAN supercell at one k-point, searched from several starting structures in PBEsol, relaxed in VASP, given its energies by single points in our DFT code, corrected for its size, and set against HSE06's band edges", "program": "VASP 6.6.1 for the supercells' structures, with our DFT code for their energies, our DFT code for the band edges and the permittivity, and pydefect 0.10.1 for the correction", "known_error": "Twenty-four acceptors' levels were 0.26 eV from measured ones on average, and mostly too deep, and localised holes were up to 0.8 eV too deep; formation energies were 0.5 eV off for Schottky and Frenkel pairs, nearly all in halides, and a like calculation of neutral oxygen vacancies was 0.8 eV off. All those tests but the oxygen vacancies' had VASP's energies for the supercells, and not our DFT code's. The cells weren't relaxed again in our DFT code, which would usually change the energies only slightly. A capture's relaxation and emission peak are more sensitive to that."}, "notes": ["Charges from +3 to −1 were calculated, in a supercell of 64 atoms whose images lie 9.6 Å apart. There, at one mean-value k-point, away from Γ, VASP relaxed 14 defect structures with PBEsol, and then, with r²SCAN, the best at each charge that the defect held. A relaxation stops, often at its first step in the second functional, once it is predicted to gain under 4 meV more in the first or 8 meV in the second, and that gain is counted. One that runs out of steps may have up to 50 meV left. The size correction (after Kumagai and Oba) uses a static permittivity of 8.4 to 19.0 by axis.", "The remaining notes are on the crystal's structure and ground state.", "The gap in r²SCAN is typically 20 to 30% too narrow, by our tests."], "caution": "Some of these results are doubtful; see the notes after them.", "structure": {"cell": {"a": 3.213, "c": 18.314}, "sites": [["K", "3a", 0, 0, 0], ["Sc", "3b", 0, 0, 0.5], ["O", "6c", 0, 0, 0.226]], "relaxed_in": "r²SCAN", "starting_structure": "a calculated one from the Materials Project"}, "values": {"host_band_gap_eV": 5.36, "stable_charges": [0, -1], "further_charges_may_be_stable": true, "transition_levels": [{"charges": "0/-1", "above_valence_band_eV": 1.03, "below_conduction_band_eV": 4.33, "kind": "hole localised at the defect"}], "formation_energy_with_fermi_level_at_valence_band_top_eV": {"+1": null, "0": 1.26, "-1": 2.3}, "formation_energy_with_fermi_level_in_mid_gap_eV": -0.39, "growth_for_these_energies": {"favours_the_defect": "most", "chemical_potentials_from_elements_at_0_K_eV": {"Mg": -4.85, "Sc": -8.6}, "in_equilibrium_with": ["O₂ gas at 1000 K and 1 bar", "solid K₁₄Sc₄O₁₃ (structure by analogy)", "solid MgO from the Materials Project"]}, "unpaired_electrons": {"0": 1, "-1": 0}, "capture_of_a_carrier": {"charge_before": 0, "captures": "electron", "zero_phonon_line_eV": 4.33, "relaxation_energy_eV": 1.18, "mean_phonon_energy_meV": 55, "huang_rhys_factor": 21.5, "classical_barrier_to_nonradiative_capture_eV": 2.09, "emission_peak_if_radiative_eV": 3.14, "emission_width_at_300_K_eV": 0.68}}, "ground_state": {"method": "r²SCAN", "program": "our DFT code", "energy_above_hull_meV_per_atom": 0, "magnetic_order": "none"}, "notes_on_the_results": {"notes": ["Aligned by the mean electrostatic potential, HSE06's valence-band top lies 0.71 eV below r²SCAN's, and its conduction-band bottom 0.48 eV above r²SCAN's, whose gap is 4.18 eV with the supercell's settings. Unless it is said below, a deep level stays put while those edges move, so its depth changes by that edge's shift.", "The formation energies and levels are from single points in our DFT code with r²SCAN, at the same k-point, on the structures that VASP relaxed: the perfect cell's and the defect's at charges of +3, +2, +1, 0 and −1, and also as the trapped hole distorts it. The elements' energies are our DFT code's too, as the chemical potentials are. The structures, the spins, the orbitals that decide which states count and the relaxation that follows a capture are VASP's. So are r²SCAN's own gap and band edges above, and the energy by which the perfect crystal traps a carrier, which therefore compares only roughly with the energies here.", "At the level (0/−1) the hole is localised on a pair of O that were 2.88 Å apart. Its energy is taken from the orbital that it empties, in the distorted cell with that orbital filled, since r²SCAN would spread it out, and moves with the valence-band top from r²SCAN to HSE06. It isn't known whether the defect can turn positive, since no starting structure put a second hole into the first one's distortion.", "At a charge of −1, it has 6 O at 2.18 Å, where Sc had 6 O at 2.15 Å. At a charge of 0 the defect has the localised hole. It is shared by two O, which close from 2.88 to 2.57 Å and hold 42% and 39% of its orbital.", "At a charge of +1 it or the atoms near it can rearrange, but the best such structure that was found didn't come out stable: it has 6 O at 2.00 to 2.21 Å, where Sc had 6 O at 2.15 Å, and lies 0.3 Å off the site, and two O have formed a bond of 1.55 Å.", "At a charge of 0 the defect can capture an electron from the conduction-band bottom, which frees 4.33 eV. The atoms then move, by 1.9 amu^½ Å in mass-weighted distance, and give 1.18 eV to phonons, so the emission peaks at 3.14 eV. Of that relaxation, 0.40 eV is the correction for the cell's size, mostly for the ions' polarisation beyond it. The motion and its forces are only those within the cell. By the forces that set off that motion, the phonons' mean energy is 55 meV, and so the Huang–Rhys factor is 22. That makes the band 0.60 eV wide at half its height in the cold, and 0.68 eV at 300 K. The two states' parabolas cross 2.1 eV up, which is the classical barrier to capture without light. Any error in HSE06's gap passes into these energies. Stiff modes rule the phonons' mean energy, so the Huang–Rhys factor is a lower bound. In our tests in GaN, this method's emission peaks were 0.15 to 0.9 eV too low.", "By this method a hole also traps itself in the perfect crystal, by 0.43 eV, so no more than the rest of its depth binds it to the defect.", "O₂ is taken as no richer than at 1000 K and 1 bar, and all else is at 0 K. With the Fermi level less than 3.07 eV below the conduction-band bottom its energy is below zero, so it would form until it had pushed the Fermi level back.", "Only the nearest neighbours are listed, so longer bonds may be left out. HSE06 often makes so wide a gap too narrow, by a few tenths of an eV or, in the widest, by over 2 eV, so levels may lie further from one edge or both than is given, and one just inside the true gap may be missed. The edges' error also passes into the formation energies of charged states, and of those with a shallow or localised carrier.", "With two or more holes, this defect may have a lower structure than the search found, since two O atoms can then bond, and not every pair was tried. So the values that this is likeliest to change aren't given, and the others are for the structures that were found."]}, "run_times": {"this_property": ["Our DFT code, r²SCAN single point (4 atoms, 196 k-points): 2 s on 4 vCPUs (AMD EPYC).", "Our DFT code, HSE06 single point with band energies (4 atoms, 100 k-points, bands at 4 k-points): 77 s on 16 vCPUs (Intel Xeon).", "Our DFT code, r²SCAN single point with band energies (4 atoms, 432 k-points, bands at 4 k-points): 4 s on 4 vCPUs (AMD EPYC).", "Our DFT code, r²SCAN DFPT Γ-point phonons, permittivity and Born charges with their ground state (4 atoms, 196 k-points, further k-points of its own for the field's response): 13 s on 4 vCPUs (AMD EPYC).", "pydefect, finite-size charge corrections, 20 runs: 2 to 3 s each on 4 vCPUs (AMD EPYC), summing to 45 s.", "Our DFT code, r²SCAN single point, 7 runs (64 atoms, 1 k-point): from 18 s (charged cell) to 69 s (spin-polarised, charged cell) on 4 vCPUs (Intel Xeon), summing to 3.7 min.", "Our DFT code, r²SCAN single point with band energies (4 atoms, 432 k-points, bands at 26 k-points): 20 s on 4 vCPUs (Intel Xeon).", "Its runs, timed or not, include those on the perfect crystal, and any on an element, but not those behind its hull of competing phases."]}}